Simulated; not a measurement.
{"formula": "Pb4I7Br", "space_group": "P3m1", "property": "relaxed structure and formation energy", "method": {"name": "r²SCAN+rVV10", "program": "dft", "known_error": "On layered crystals in our tests, it missed measured formation enthalpies by 0.08 eV per atom and volumes by 1.9% on average. Its competing phases and elements may have used any of our builds. Put on one zero, their energies agreed within 0.13 meV per atom in nine of ten, but about one magnetic run in fifty ended in another state."}, "notes": ["The values with spin–orbit coupling rest on a further run, with no atom moved. All the others leave it out. In our tests on four compounds of Pb, formation energies lay 0.12 eV per atom below measured enthalpies on average without the coupling, and 0.03 below with it.", "The hull is built from a list of measured and predicted phases of these elements, in the same method. Most of those were relaxed by a learned potential and then loosely by DFT, which in a few left the potential's cell as it was.", "Without spin–orbit coupling, which lowers free atoms of Tl, Pb, Bi and Po, the cohesive energy is too high.", "A label such as Pb1 counts that element's sites, in the structure's order.", "The formation energy is relative to fcc Pb, solid I₂ and solid Br₂.", "Without spin–orbit coupling, the gap in r²SCAN+rVV10 of a halide of Tl or Pb is typically about 10% too narrow.", "With spin–orbit coupling a gap in r²SCAN+rVV10 is usually too narrow, so it needn't be nearer the real one than the gap without."], "values": {"formation_energy_eV_per_atom": -0.767, "energy_above_hull_meV_per_atom": 6, "cohesive_energy_eV_per_atom": 2.77, "band_gap_eV": 2.48, "gap_is_direct": true, "least_direct_gap_eV": 2.48, "density_g_per_cm3": 6.01, "volume_Å3_per_atom": 41.4, "magnetic_order": "none", "formation_energy_with_spin_orbit_eV_per_atom": -0.679, "band_gap_with_spin_orbit_eV": 1.7, "least_direct_gap_with_spin_orbit_eV": 1.7, "dimensions_of_bonding": 2, "is_polar": true, "nearest_neighbours_Å": {"Pb–Br": 3.06, "Pb–I": 3.23}, "neighbours": {"Pb1, Pb2 and Pb4": "6 I at 3.23 to 3.24 Å [PbI₆ octahedron]", "Pb3": "3 Br at 3.06 Å and 3 I at 3.24 Å [PbBr₃I₃ octahedron, angles 87 to 96°]", "I1, I2, I3, I4, I5, I6 and I7": "3 Pb at 3.23 to 3.24 Å", "Br": "3 Pb at 3.06 Å"}, "lowest_mixture_of_other_formulas": [{"formula": "PbI2", "space_group": "P6_3mc", "share_of_atoms": 0.75, "formation_energy_eV_per_atom": -0.732, "structure_is_from": "the Materials Project"}, {"formula": "PbIBr", "space_group": "Pnma", "share_of_atoms": 0.25, "formation_energy_eV_per_atom": -0.896, "structure_is_from": "the Materials Project"}], "energy_above_that_mixture_meV_per_atom": 6}, "structure": {"cell": {"a": 4.547, "c": 27.752}, "sites": [["Pb", "1a", 0, 0, 0], ["Pb", "1a", 0, 0, 0.2548], ["Pb", "1b", "1/3", "2/3", 0.4895], ["Pb", "1b", "1/3", "2/3", 0.7447], ["I", "1a", 0, 0, 0.5578], ["I", "1a", 0, 0, 0.8127], ["I", "1b", "1/3", "2/3", 0.0681], ["I", "1b", "1/3", "2/3", 0.3227], ["I", "1c", "2/3", "1/3", 0.1866], ["I", "1c", "2/3", "1/3", 0.6766], ["I", "1c", "2/3", "1/3", 0.9319], ["Br", "1c", "2/3", "1/3", 0.4331]], "relaxed_in": "r²SCAN+rVV10", "before_relaxation": {"source": "a calculated one from the Open Quantum Materials Database", "space_group": "P3m1", "cell": {"a": 4.621, "c": 29.117}, "sites": [["Pb", "1a", 0, 0, 0], ["Pb", "1a", 0, 0, 0.2504], ["Pb", "1b", "1/3", "2/3", 0.4958], ["Pb", "1b", "1/3", "2/3", 0.7498], ["I", "1a", 0, 0, 0.5604], ["I", "1a", 0, 0, 0.8144], ["I", "1b", "1/3", "2/3", 0.0646], ["I", "1b", "1/3", "2/3", 0.3151], ["I", "1c", "2/3", "1/3", 0.1855], ["I", "1c", "2/3", "1/3", 0.6851], ["I", "1c", "2/3", "1/3", 0.9354], ["Br", "1c", "2/3", "1/3", 0.4423]]}}, "notes_on_the_results": {"notes": ["DFT reaches this structure both by itself and after a learned potential has taken the relaxation's first steps. No distortion of lower symmetry was looked for, except any that an order of spins or orbitals brings, so the crystal may be unstable against one.", "Through their 6 I, Pb1, Pb2 and Pb4 each share edges with 6 Pb. Through its 3 I and 3 Br, Pb3 shares edges with 6 Pb.", "The strongest bonds, judged by their lengths, form layers, and the shortest contact between those is I–Br at 4.03 Å.", "No moments survive from a start with parallel spins.", "The band gap is direct, at Γ."]}, "run_times": {"relaxation_and_ground_state": ["The learned potential PET-MAD, first guess at the structure, which DFT may not use (12 atoms): 16 s on 4 vCPUs (AMD EPYC).", "r²SCAN+rVV10 single point, 3 runs (12 atoms, 25 k-points): from 11 s to 32 s (spin-polarised) on 4 vCPUs (Intel Xeon), summing to 67 s.", "r²SCAN+rVV10 relaxation, 3 runs (12 atoms): from 10 s (25 k-points, 6 steps) to 14 s (25 k-points, 5 steps) on 16 vCPUs (Intel Xeon), summing to 36 s.", "r²SCAN+rVV10 relaxation (12 atoms, 25 k-points, 3 steps): 13 s on 4 vCPUs (Intel Xeon).", "r²SCAN+rVV10 single point with band energies (12 atoms, 25 k-points, bands at 26 k-points): 13 s on 16 vCPUs (Intel Xeon).", "r²SCAN+rVV10 single point with band energies (12 atoms, 25 k-points, bands at 6 k-points): 15 s on 4 vCPUs (Intel Xeon).", "r²SCAN+rVV10+SOC single point with band energies, 2 runs (12 atoms, 25 k-points): 11 s (with a search for the band edges over many further k-points) and 28 s (bands at 8 k-points) on 16 vCPUs.", "Together these used 31 vCPU-minutes."]}}